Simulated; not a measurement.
{"formula": "RuO2F2", "space_group": "P4_12_12", "property": "Bader charges", "method": {"name": "r²SCAN, with Bader's analysis of the density", "program": "our DFT code", "known_error": "In our tests on over 100 crystals, our DFT code's and VASP's mean charges of an element differed by 0.01 e in the median, and by about 0.3 e at most, in perchlorates, where our DFT code's match a calculation with all the electrons."}, "notes": ["A Bader charge is not an oxidation state: in a salt it's usually smaller, and in an alloy it also counts how the atoms share the space.", "Our own script averages the atoms' charges, and gives any maximum of the density on a bond between two like atoms of a non-metal or metalloid to those atoms.", "Electrons between the atoms, as in an electride, count as an atom's unless the density has a maximum there."], "structure": {"cell": {"a": 5.141, "c": 8.988}, "sites": [["Ru", "4a", 0.1456, 0.1456, 0], ["O", "8b", 0.0534, 0.6922, 0.3587], ["F", "8b", 0.0808, 0.8332, 0.8995]], "relaxed_in": "r²SCAN", "starting_structure": "a calculated one from the Open Quantum Materials Database"}, "values": {"mean_charges_e": {"Ru": 2.43, "O": -0.7, "F": -0.52}, "mean_basin_volumes_Å3": {"Ru": 9.1, "O": 11.8, "F": 13.4}}, "ground_state": {"method": "r²SCAN", "program": "our DFT code", "energy_above_hull_meV_per_atom": 99, "magnetic_order": "none"}, "run_times": {"this_property": ["Our DFT code, r²SCAN single point with Bader charges (20 atoms, 384 k-points): 14 s on 16 vCPUs (AMD EPYC)."]}}